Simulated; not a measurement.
{"formula": "Te2Se", "space_group": "Pnnm", "property": "orbital make-up of the electronic states", "method": {"name": "r²SCAN+rVV10, with Löwdin's projections of the states", "program": "our DFT code", "known_error": "In our tests on 61 crystals, our DFT code and VASP agreed within 0.05 eV on a centre and 1 point on a share nine times in ten, but another choice of orbitals often changes a share by 10 to 60% of itself, and typically moves a centre by 0.1 eV, or by 0.3 for an early metal's d and 0.7 for a metal's p."}, "notes": ["Our DFT code projects the states on free atoms' orbitals, made orthogonal by Löwdin's method, and our own script averages over energy, so counts and shares are approximate.", "A shell's centre is the mean energy of the middle 80% of its filled states, over all its element's atoms, and its marks are the means around their 10% and 90% points. Its count includes its share of the bonds, so a formally empty shell has one too.", "Energies are from the valence-band top, and states are counted down to −17 eV. A shell may have gaps between its marks, so its centre is a mean and needn't be a level. Weight in a distant band can pull a mark far out, and the centre too.", "The shares of the highest filled and the lowest empty state are means over any states that are degenerate with them. Those within 0.3 eV can differ, since a flatter band nearby can outweigh that state.", "The rest of the states lies in shells that aren't named, such as most elements' outer s, or in no orbital, as between the atoms.", "These states are calculated without spin–orbit coupling, which would split Se 4p and Te 5p, and could mix or swap the make-up of the band edges.", "The remaining notes are on the crystal's structure and ground state.", "The ground state's two gaps alone don't show whether spin–orbit coupling has inverted the bands.", "With spin–orbit coupling a gap in r²SCAN+rVV10 is usually too narrow, unless the bands are inverted, so it needn't be nearer the real one than the gap without."], "caution": "The crystal's structure or ground state is in some doubt; see the notes after the results.", "structure": {"cell": {"a": 5.036, "b": 9.794, "c": 3.962}, "sites": [["Te", "4g", 0.1618, 0.3868, 0], ["Se", "2a", 0, 0, 0]], "relaxed_in": "r²SCAN+rVV10", "starting_structure": "a calculated one from the Alexandria database"}, "values": {"filled_shells": {"Te 5s": {"electrons_per_atom": 1.9, "centre_eV": -11.63, "lower_mark_eV": -14.0, "upper_mark_eV": -7.7}, "Te 5p": {"electrons_per_atom": 3.9, "centre_eV": -3.34, "lower_mark_eV": -6.9, "upper_mark_eV": -1.0}, "Se 4p": {"electrons_per_atom": 4.2, "centre_eV": -3.76, "lower_mark_eV": -7.1, "upper_mark_eV": -1.5}}, "shares_within_0.3_eV_of_the_valence_band_top_percent": {"Te 5p": 94, "Se 4p": 4, "the rest": 2}, "shares_within_0.3_eV_of_the_conduction_band_bottom_percent": {"Te 5p": 64, "Se 4p": 28, "Te 5s": 2, "the rest": 6}, "shares_of_the_highest_filled_state_percent": {"Te 5p": 98, "the rest": 2}, "shares_of_the_lowest_empty_state_percent": {"Te 5p": 66, "Se 4p": 24, "Te 5s": 5, "the rest": 5}}, "ground_state": {"method": "r²SCAN+rVV10", "program": "our DFT code", "energy_above_hull_meV_per_atom": 112, "magnetic_order": "none"}, "notes_on_the_results": {"notes": ["The remaining notes are on the crystal's structure and ground state.", "The crystal lies 112 meV per atom above another structure of this formula, one from our own calculations in space group C2, whose strongest bonds, judged by their lengths, form chains.", "In r²SCAN+rVV10, a gap as narrow as this crystal's is often half the real one, or less."]}, "run_times": {"this_property": ["Our DFT code, r²SCAN+rVV10 single point with density of states (6 atoms, 144 k-points, 924-point k-mesh for the density of states): 14 s on 16 vCPUs (AMD EPYC)."]}}